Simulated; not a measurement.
{"material": "amorphous SiO₂/largely crystalline HfO₂ with an oxide layer of 50% Lu and 50% Yb", "family": "dipole layers between amorphous silica and largely crystalline hafnia", "design": {"dopant": "Lu", "codopant": "Yb", "share": 50}, "added_cations_1e14_per_cm2": {"Lu": 3.63, "Yb": 3.63}, "method": "Learned potentials made this structure. NEP89 quenched the two films, and PET-MAD relaxed them, and then, with every mass set to 25 u, melted the middle of the stack at 5000 K, held it at 3200 K for 4.5 ps, cooled it to 1400 K in 9 ps and then to 100 K, and relaxed it. r²SCAN in VASP at 420 eV (PAW, Γ point, dipole correction) then relaxed it for up to 12 steps, towards 0.12 eV/Å. Atoms tagged 0 stayed where the potentials put them, and those tagged 2 moved as one body. A threshold shift is the vacuum step of a blank, which is the same stack with a layer of HfO₂, less this stack's. The learned potential is poor for open 4f shells, so it melted Lu in place of Yb, and only the DFT relaxation tells the two apart. There Yb is trivalent, with its 4f electrons held in the core, so their levels are left out of the gap. Our DFT code has no PAW file of Eu, Gd or Yb with 4f in the core, so VASP calculated these cells. The undoped ones are our DFT code's.", "check_against_measurements": {"summary": "This method missed its check against measured shifts twice. At first, against the stack with no layer, only three of La, Al, Y, Mg and Sc had the right sign, where four were asked. The blank was brought in after that, and Ti, Ta, Sr and three lanthanides were tried, the last with Y standing in for them in the melt. Differences between layers were then 0.32 V off (root mean square), where 0.25 was allowed and predicting no change gives 0.44. Against the blank, ten of the 11 shifts were too negative, and two of the three measured as positive weren't reproduced. The most negative shift was about twice the largest reported for it, and for the four new elements with negative measured shifts, differences were no better than predicting none. So the check supports a large change's direction, and not its size. Most measured doses are unknown, and two values are inferred from abstracts. The other elements, and the gap, thickness and energy, are unchecked.", "properties": {"threshold shift": {"bar": "missed, with differences between layers 0.32 V off, where 0.25 was allowed and predicting no change gives 0.44, and two of three measured positive shifts not reproduced", "least_change_taken_as_resolved": "0.75 V"}}}, "limits": "There is no silicon channel, gate metal or fixed charge, and the layer was put at the interface by hand. The potentials have no explicit long-range electrostatics. PET-MAD's energies favour large dipoles more than r²SCAN's do, so it probably exaggerates differences between layers. The slab's free faces can set its gap. The melt's height is fixed by an assumed volume for each oxide, which the added thickness mostly repeats.", "zero_of_the_shifts": "The blank only adds HfO₂ to HfO₂, which should shift nothing, yet its vacuum step lies 0.26 ± 0.05 V from that of the stack with no layer, for an unknown cause. So the zero of these shifts is unsure by about that much, and those from the blank were mostly more negative than the measured ones.", "cells": 128, "threshold_shift_V": {"mean": -0.288, "standard_error": 0.083}, "added_thickness_angstrom": {"mean": 2.426, "standard_error": 0.025}, "slab_gap_r2SCAN_plus_HSE06_opening_eV": {"mean": 4.957, "standard_error": 0.064}, "energy_per_cation_from_crystalline_oxide_eV": {"mean": 0.144, "standard_error": 0.031}, "single_cells_shifts_V": [1.08, -1.4, 0.43, 0.5, -0.24, 0.62, -0.83, 0.78, -0.86, -1.33, -1.7, -2.17, -1.7, -1.06, 0.44, 0.18, -2.0, -1.21, -0.35, 1.69, -1.43, -0.55, 0.72, -0.48, -0.83, -0.18, -0.9, -0.28, -0.1, 0.04, 0.31, -2.03, 1.2, -0.68, 0.61, -2.08, -0.76, 0.02, 0.05, 0.97, 1.39, 0.26, -1.47, -1.44, -0.81, -0.74, 0.37, 0.07, 0.62, -1.69, -0.21, -1.52, -0.87, -1.58, -0.35, 0.03, -0.71, -1.07, 0.91, 0.07, 0.57, -0.46, 0.42, -2.56, -0.22, 0.14, -0.0, -1.03, 0.23, 0.28, -0.33, -0.24, 1.54, 0.23, -0.69, -1.76, 1.35, -0.96, -1.07, -0.91, 0.65, 0.82, -1.29, -2.24, 0.11, 0.2, -0.74, 1.64, 0.25, -1.7, -0.92, -0.27, 1.41, 0.12, 0.61, 1.12, -1.33, -0.28, -0.59, -0.96, -0.85, -0.87, 0.7, 0.02, -0.08, 0.11, -0.2, -1.96, -0.69, 0.44, -0.33, -0.73, -1.58, -0.71, 1.63, -0.6, -0.19, -0.15, 0.69, 0.4, 0.2, 0.65, 0.33, -0.91, -0.68, -0.29, 1.0, 0.93], "report": "Means over 128 cells, each ± its standard error. Learned potentials melted, quenched and relaxed them, and r²SCAN relaxed their middles further.\nThreshold shift from the blank: −0.29 ± 0.08 V. Single cells scatter by 0.94 V, with quartiles of −0.90, −0.24 and +0.38 V.\nThat is a dipole of −0.11 ± 0.03 D for each added cation, counted positive where the hafnia's side is positive.\nFrom the stack with no layer, the shift would be −0.02 ± 0.08 V. The check against measurements didn't settle which zero is better.\nFormal ionic charges on the same atoms, with no electronic screening, would give −0.31 ± 0.33 V from the blank.\nNo measured shift was compared for Lu.\nNo measured shift was compared for Yb.\nLu: effective coordination number 5.0, with Lu–O bonds of 2.18 Å. Of its oxygens, 48% also bind Si and 53% Hf. Its depths have a standard deviation of 2.1 Å.\nYb: effective coordination number 5.1, with Yb–O bonds of 2.20 Å. Of its oxygens, 48% also bind Si and 55% Hf. Its depths have a standard deviation of 2.0 Å.\nAgainst the stack with no layer, Si–O–Si bridges change by −3.6 ± 0.2 a cell, and oxygens on just one Si by +7.4 ± 0.4. Against the blank, whose HfO₂ itself opens about two bridges, they change by −1.6 ± 0.2 and +3.3 ± 0.4.\nThickness added to the stack with no layer: +2.43 ± 0.02 Å. The melt was held 2.56 Å taller, by an assumed 35.2 Å³ for each added cation with its oxygen, so this thickness mostly repeats an input.\nGap of the whole slab: 4.96 ± 0.06 eV, against 5.09 in the blank. It is r²SCAN's mean of 3.87 eV, plus the 1.09 eV that HSE06 adds in 4 of the cells.\nIn r²SCAN the highest filled state lies 92% on O, with 26% in the two unmelted outer layers. In r²SCAN the lowest empty state lies 62% on Hf, 23% on O, 6% on Si, with 64% in the two unmelted outer layers. A state's shares are of its weight inside VASP's PAW spheres, and another division would give other shares.\nEnergy to take in a cation from Lu₂O₃ (space group 206, relaxed in r²SCAN in VASP) and Yb₂O₃ (space group 206, relaxed in r²SCAN in VASP): +0.14 ± 0.03 eV. It includes what the fast quench leaves in the glass.\nThe learned potential is poor for open 4f shells, so it melted Lu in place of Yb, and only the DFT relaxation tells the two apart. The undoped ones are our DFT code's.\nr²SCAN's root mean square force on the melted atoms was 0.24 eV/Å before it relaxed them. The largest force left in a cell has a median of 0.36 eV/Å, and is at most 4.15.", "run_times": ["melt and quench of 2 cells with the learned potential PET-MAD, 64 runs (164 atoms): 2,031 to 5,452 s each on 4 vCPUs (AMD EPYC, Intel Xeon).", "r²SCAN relaxation in VASP, 128 runs (164 atoms): 2,058 to 8,592 s each on 16 vCPUs (AMD EPYC, Intel Xeon).", "HSE06 single point in VASP, 4 runs (164 atoms): 1,301 to 2,022 s each on 16 vCPUs (AMD EPYC, Intel Xeon)."]}